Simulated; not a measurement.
{"formula": "Mg2Ni6C", "space_group": "Fm-3m", "property": "optical response and colour of a metal", "method": {"name": "r²SCAN", "program": "dft", "known_error": "In our tests on 21 metals, its reflectance near 633 nm missed the measured one by 4 percentage points in the median, but by 19 to 28 in copper, TiN and AuAl₂, and in an earlier test by 38 in VN."}, "notes": ["The spectrum is that of independent particles, without local fields or spin–orbit coupling. The free electrons' damping isn't calculated, but taken as 0.1 eV. The transitions between bands are smeared by 0.1 eV, and their lifetimes, which would smooth peaks and dips, are left out.", "A reflectance is a flat surface's at normal incidence, and the colour is that of its mirror reflection in daylight. They and ε are means over polarisations. The film is free-standing and has that mean ε, and the sunlight is AM1.5G. The sphere is far smaller than the wavelength, and a value for a range is a mean over photon energy.", "The lowest plasmon is taken as the first energy at which ε₁ rises through zero with an ε₂ under 2, or under 5 if that zero is sharp. The strongest peak of energy loss can lie far higher. Over 8 eV ε₁ often grazes zero, so the plasmon can be many eV wide, and another zero could have counted. Its energy hasn't been tested against measurement."], "values": {"unscreened_plasma_energy_of_free_electrons_eV": 2.01, "lowest_plasmon_eV": 14.56, "interband_onset_eV": null, "reflectance_percent": {"450 nm": 45, "550 nm": 50, "633 nm": 57, "650 nm": 60}, "permittivity_at_633_nm": {"ε1": -5.8, "ε2": 13}, "interband_ε2": {"0.5 eV": 52, "0.75 eV": 96, "1 eV": 84, "1.25 eV": 35, "1.5 eV": 22, "2 eV": 13, "3 eV": 11, "5 eV": 5.8}, "plasmonic_quality_−ε1/ε2_at_633_nm": 0.44, "colour_CIELAB": {"L*": 77, "a*": 4, "b*": 6, "C*": 7}, "sunlight_absorbed_by_an_opaque_piece_percent": 38, "daylight_through_a_10_nm_film_percent": 35, "absorption_of_a_small_sphere_in_water_um2_per_um3": {"400 to 700 nm": 22, "700 to 1350 nm": 4.3}, "mean_interband_ε2_from_800_to_2500_nm": 62}, "structure": {"cell": {"a": 7.336}, "sites": [["Mg", "8c", 0.25, 0.25, 0.25], ["Ni", "24e", 0.2564, 0, 0], ["C", "4a", 0, 0, 0]], "relaxed_in": "r²SCAN", "starting_structure": "a calculated one from the Alexandria database"}, "ground_state": {"method": "r²SCAN", "program": "dft", "energy_above_hull_meV_per_atom": 0, "magnetic_order": "none"}, "notes_on_the_results": {"notes": ["The mean ε₁ first rises through zero at 0.21 eV, but with an ε₂ of 80 that is too damped to count as a plasmon. The lowest zero that is sharp, or has little loss, is the plasmon at 14.56 eV.", "Up to 8 eV, the mean ε₂ of the transitions between bands has local peaks of 95 at 0.8 eV, 10 at 4.4 eV and 5.0 at 7.2 eV. It is already over 1 at 0.3 eV, the lowest energy that is looked at, so no onset is given. A clear window, in which it stays under 1 just above the plasmon, is looked for only where the plasmon lies under 5 eV.", "The absorption of a small sphere of it in water has no strong, clear peak between 0.5 and 5 eV, but rises to 90 μm² per μm³ by 5 eV. The sphere's plasmon needs ε₁ near −3.5 and a small ε₂."]}, "run_times": {"this_property": ["r²SCAN single point with independent-particle optics (9 atoms, 9×9×9 k-mesh, 134 bands, k·p interpolation between the k-points): 46 s on 4 vCPUs (AMD EPYC)."]}}